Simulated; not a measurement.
{"formula": "Ba2LaNpS6", "space_group": "P2_1/c", "property": "orbital make-up of the electronic states", "method": {"name": "r²SCAN+rVV10, with Löwdin's projections of the states", "program": "our DFT code", "known_error": "In our tests on 61 crystals, our DFT code and VASP agreed within 0.05 eV on a centre and 1 point on a share nine times in ten, but another choice of orbitals often changes a share by 10 to 60% of itself, and typically moves a centre by 0.1 eV, or by 0.3 for an early metal's d and 0.7 for a metal's p."}, "notes": ["Our DFT code projects the states on free atoms' orbitals, made orthogonal by Löwdin's method, and our own script averages over energy, so counts and shares are approximate.", "A shell's centre is the mean energy of the middle 80% of its filled states, over all its element's atoms, and its marks are the means around their 10% and 90% points. Its count includes its share of the bonds, so a formally empty shell has one too.", "Energies are from the valence-band top, and states are counted down to −12 eV, or −17 for Ba 5p, La 5d, Np 6d and S 3p. A shell may have gaps between its marks, so its centre is a mean and needn't be a level. Weight in a distant band can pull a mark far out, and the centre too.", "In reality the 5f states of Np are much changed by spin–orbit coupling and by correlation, which are left out, so their figures are only a rough guide.", "The shares of the highest filled and the lowest empty state are means over any states that are degenerate with them. Those within 0.3 eV can differ, since a flatter band nearby can outweigh that state.", "The rest of the states lies in shells that aren't named, such as most elements' outer s, or in no orbital, as between the atoms. Most metals' empty p shells aren't projected on, so their neighbours' counts and shares take in part of that weight.", "The empty d shell of Ba is projected on for the shares, and not for the counts.", "The d shells of Ba, La and Np are wide enough to take in part of the neighbours' states, so their weight in the filled states can be too high.", "The f shell of La is empty in the free atom, so its count is mixed in from other states, and its weight in the filled states depends much on the projection.", "These states are calculated without spin–orbit coupling, which would split Ba 5p.", "The remaining notes are on the crystal's structure and ground state.", "A partly filled 5f shell has several states in r²SCAN, and a calculation can end in one that is up to 0.1 eV per atom above the lowest, with another gap and another ranking of the magnetic orders.", "The ground state's moments on neptunium are the spins alone, without the orbital moments that spin–orbit coupling brings. The real moments on neptunium, and their order, may be quite different, or they may vanish.", "r²SCAN puts the filled 5f levels of neptunium too high and the empty ones too low, so the real gap may be much wider than r²SCAN's.", "r²SCAN+rVV10 can choose the wrong magnetic order, or give one to a crystal that really has none."], "structure": {"cell": {"a": 7.263, "b": 7.569, "c": 12.639, "beta": 124.58}, "sites": [["Ba", "4e", 0.2698, 0.0661, 0.7506], ["La", "2a", 0, 0, 0], ["Np", "2d", 0.5, 0, 0.5], ["S", "4e", 0.1632, 0.0278, 0.2619], ["S", "4e", 0.2584, 0.6886, 0.049], ["S", "4e", 0.3656, 0.2121, 0.0528]], "relaxed_in": "r²SCAN+rVV10", "starting_structure": "a calculated one from the Alexandria database"}, "values": {"filled_shells": {"Ba 5p": {"electrons_per_atom": 6.0, "centre_eV": -12.24, "lower_mark_eV": -12.7, "upper_mark_eV": -11.1}, "La 5d": {"electrons_per_atom": 1.8, "centre_eV": null, "lower_mark_eV": null, "upper_mark_eV": -1.2}, "La 4f": {"electrons_per_atom": 0.2, "centre_eV": -1.39, "lower_mark_eV": -4.2, "upper_mark_eV": -0.6}, "Np 6d": {"electrons_per_atom": 2.6, "centre_eV": null, "lower_mark_eV": null, "upper_mark_eV": -2.0}, "Np 5f": {"electrons_per_atom": 3.9, "centre_eV": -1.11, "lower_mark_eV": -2.0, "upper_mark_eV": -0.2}, "S 3p": {"electrons_per_atom": 4.8, "centre_eV": -1.82, "lower_mark_eV": -3.0, "upper_mark_eV": -0.8}}, "shares_within_0.3_eV_of_the_valence_band_top_percent": {"Np 5f": 66, "S 3p": 28, "Ba 5d": 3, "La 5d": 1, "La 4f": 1, "the rest": 1}, "shares_within_0.3_eV_of_the_conduction_band_bottom_percent": {"Np 5f": 67, "S 3p": 23, "La 5d": 3, "Ba 5d": 2, "La 4f": 1, "the rest": 3}, "shares_of_the_highest_filled_state_percent": {"Np 5f": 57, "S 3p": 38, "Ba 5d": 3, "La 4f": 1, "La 5d": 1, "the rest": 1}, "shares_of_the_lowest_empty_state_percent": {"Np 5f": 57, "S 3p": 29, "La 5d": 6, "Ba 5d": 2, "La 4f": 2, "the rest": 3}}, "ground_state": {"method": "r²SCAN+rVV10", "program": "our DFT code", "energy_above_hull_meV_per_atom": 77, "magnetic_order": "antiferromagnetic"}, "notes_on_the_results": {"notes": ["Part of La 5d lies far down, among the s bands, which pull its lower mark down to −11.6 eV, and can pull its centre too, which comes out at −3.47 eV, so neither is given as a value.", "Part of Np 6d lies far down, among the s bands, which pull its lower mark down to −11.8 eV, and can pull its centre too, which comes out at −4.36 eV, so neither is given as a value.", "The highest energy at which Ba 5p holds most of the states is −12.16 eV, and the next band begins 0.05 eV above that."]}, "run_times": {"this_property": ["Our DFT code, r²SCAN+rVV10 single point with density of states, 2 runs (40 atoms, 36 k-points, 200-point k-mesh for the density of states, spin-polarised): 3.2 to 9.8 min each on 16 vCPUs.", "Of these, the runs added for the analysis of the shells (methods run: r²SCAN+rVV10) used 2.6 vCPU-hours.", "Of these, the runs added for the analysis of the band edges (methods run: r²SCAN+rVV10) used 52 vCPU-minutes.", "A calculation may also rest on runs that weren't added for it."]}}